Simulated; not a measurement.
{"formula": "ZrNiPt2", "space_group": "I4/mmm", "property": "plasma frequency and Fermi velocity", "method": {"name": "r²SCAN", "program": "The DFT code and BoltzTraP2 26.3.1", "known_error": "In our tests on 28 metals, its plasma frequencies missed the measured ones by 13% in the median and were mostly too high, most of all in the magnets Fe and FeSn, at 1.7 and 2.6 times the measured."}, "notes": ["BoltzTraP2 interpolated the bands from 725 irreducible k-points. The sums over the Fermi surface are at 300 K, without spin–orbit coupling. The plasma frequency is Drude's, unscreened. All electrons are taken to have one mean free path λ, which isn't calculated. Correlations that make electrons heavier are left out."], "values": {"plasma_frequency_eV": 4.12, "rms_fermi_velocity_1e5_m_per_s": 4.69, "resistivity_times_mean_free_path_1e-16_ohm_m2": 15.2, "lowest_plasma_frequency_eV": 4.11, "highest_plasma_frequency_eV": 4.12, "resistivity_times_mean_free_path_along_best_axis_1e-16_ohm_m2": 15.0, "resistivity_times_mean_free_path_along_worst_axis_1e-16_ohm_m2": 15.6}, "structure": {"cell": {"a": 3.929, "c": 7.951}, "sites": [["Zr", "2a", 0, 0, 0], ["Ni", "2b", 0, 0, 0.5], ["Pt", "4d", 0, 0.5, 0.25]], "relaxed_in": "r²SCAN", "starting_structure": "a calculated one from the Alexandria database"}, "ground_state": {"method": "r²SCAN", "program": "dft", "energy_above_hull_meV_per_atom": 63, "magnetic_order": "none"}, "notes_on_the_results": {"notes": ["The plasma frequency is 4.12 eV in the ab plane and 4.11 along c, with a root mean square of 4.12. On their own k-mesh, these sums have 0.45 states per eV and atom at the Fermi level.", "The resistivity times λ is 15.0 × 10⁻¹⁶ Ω m² in the ab plane and 15.6 along c, with a harmonic mean of 15.2.", "The remaining notes are on the crystal's structure and ground state.", "The crystal lies 63 meV per atom above another structure of this formula, one from our own calculations in space group Cmcm."]}, "run_times": {"this_property": ["r²SCAN single point with band energies, 5 runs (4 atoms, 800 k-points): from 9 s (bands at 114 k-points) to 19 s (bands at 725 k-points) on 4 vCPUs (Intel Xeon), summing to 73 s.", "BoltzTraP2, band interpolation and Boltzmann transport, 3 runs (4 atoms, 4 bands): from 8 s (114 irreducible k-points) to 15 s (725 irreducible k-points) on 4 vCPUs (AMD EPYC), summing to 32 s.", "Together these used 7.0 vCPU-minutes."]}}